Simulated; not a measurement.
{"series": "recombinative desorption, as the site changes (reaction: I* + H* → HI(g); crystal: Ge; face: (110); cover of the other sites: H; site's atoms: Ge and Sn)", "what_changes": "the site", "about": "These values are gathered from the members' own records, and the series may have further members that aren't given here. A pair of members is compared in the methods that have both. The methods disagree on it if two put it in opposite orders, each by more than any stated margin, and it's otherwise too close to tell if one is within that margin. Signs are counted likewise. A percentage is null where the mean size is within the margin. Agreement between methods doesn't show that they're right.", "quantities": [{"quantity": "the largest rise on the whole way from the reactants to the products, any desorption included, in eV", "methods_and_checks": ["Plane-wave PAW DFT on slabs in the DFT code, with no zero-point terms. A learned potential proposed the structures, r²SCAN+rVV10 converged them, and any other method is a single point on those. This sort of step missed our check against measurements. Against 6 measured barriers to the desorption of H₂ from Si, Ge and diamond, and of HCl and HBr from Ge, with zero-point terms added and the lowest of our mechanisms for each, r²SCAN+rVV10 was off by 0.33 eV on average (15% of their mean size), and too high in 4. On the same structures the error was 0.34 eV (15%) in HSE06-D3(BJ), 0.43 eV (19%) in rev-vdW-DF2, 0.49 eV (21%) in RPBE. Of 8 differences over 0.3 eV between those cases, r²SCAN+rVV10 had the right sign in 8, and was off by 0.63 eV (39%) on average. Most of the references rest on desorption peaks with an assumed prefactor, and are uncertain by about 15%. The largest misses, on diamond, are each for one mechanism. RPBE has no dispersion term, so can put a state that dispersion binds, as it does a large adsorbed molecule, far too high. The methods' agreement is therefore also counted without it. A value “on a cluster” is a hybrid's on the slab, corrected to the named method on a cluster that is cut from it, and so isn't independent of that hybrid's."], "members": [{"member": "at two bonded surface atoms (Ge–I and Sn–H)", "r²SCAN+rVV10": 1.93, "CCSD(T) on a cluster": 2.01, "HSE06-D3(BJ)": 2.08, "rev-vdW-DF2": 1.5, "RPBE": 1.29, "ωB97M-V on a cluster": 2.12}, {"member": "at two top atoms that face each other across a trough (Ge–I and Sn–H)", "note": "No saddle was found.", "r²SCAN+rVV10": 2.32, "HSE06-D3(BJ)": 2.52, "rev-vdW-DF2": 1.84, "RPBE": 1.38, "ωB97M-V on a cluster": 2.83}], "agreement": {"margin": 0.03, "all methods but CCSD(T) on a cluster and RPBE and ωB97M-V on a cluster": {"on_each_member's_sign": {"agree": 2, "disagree": 0}, "on_each_pair's_order": {"agree": 1, "disagree": 0}}, "all methods": {"on_each_member's_sign": {"agree": 2, "disagree": 0}, "on_each_pair's_order": {"agree": 1, "disagree": 0}}, "HSE06-D3(BJ) against r²SCAN+rVV10": {"on_each_member's_sign": {"agree": 2, "disagree": 0}, "on_each_pair's_order": {"agree": 1, "disagree": 0}, "mean_difference": 0.175, "mean_absolute_difference_as_percent_of_the_mean_size": 8.2, "mean_absolute_difference_in_changes_between_members_as_percent_of_their_mean_size": 12.8}, "rev-vdW-DF2 against r²SCAN+rVV10": {"on_each_member's_sign": {"agree": 2, "disagree": 0}, "on_each_pair's_order": {"agree": 1, "disagree": 0}, "mean_difference": -0.455, "mean_absolute_difference_as_percent_of_the_mean_size": 21.4, "mean_absolute_difference_in_changes_between_members_as_percent_of_their_mean_size": 12.8}, "RPBE against r²SCAN+rVV10": {"on_each_member's_sign": {"agree": 2, "disagree": 0}, "on_each_pair's_order": {"agree": 1, "disagree": 0}, "mean_difference": -0.79, "mean_absolute_difference_as_percent_of_the_mean_size": 37.2, "mean_absolute_difference_in_changes_between_members_as_percent_of_their_mean_size": 76.9}, "ωB97M-V on a cluster against r²SCAN+rVV10": {"on_each_member's_sign": {"agree": 2, "disagree": 0}, "on_each_pair's_order": {"agree": 1, "disagree": 0}, "mean_difference": 0.35, "mean_absolute_difference_as_percent_of_the_mean_size": 16.5, "mean_absolute_difference_in_changes_between_members_as_percent_of_their_mean_size": 82.1}}}, {"quantity": "the reaction energy, in eV", "methods_and_checks": ["Plane-wave PAW DFT on slabs in the DFT code, with no zero-point terms. A learned potential proposed the structures, r²SCAN+rVV10 converged them, and any other method is a single point on those. This sort of step missed our check against measurements. Against 6 measured barriers to the desorption of H₂ from Si, Ge and diamond, and of HCl and HBr from Ge, with zero-point terms added and the lowest of our mechanisms for each, r²SCAN+rVV10 was off by 0.33 eV on average (15% of their mean size), and too high in 4. On the same structures the error was 0.34 eV (15%) in HSE06-D3(BJ), 0.43 eV (19%) in rev-vdW-DF2, 0.49 eV (21%) in RPBE. Of 8 differences over 0.3 eV between those cases, r²SCAN+rVV10 had the right sign in 8, and was off by 0.63 eV (39%) on average. Most of the references rest on desorption peaks with an assumed prefactor, and are uncertain by about 15%. The largest misses, on diamond, are each for one mechanism. RPBE has no dispersion term, so can put a state that dispersion binds, as it does a large adsorbed molecule, far too high. The methods' agreement is therefore also counted without it. A value “on a cluster” is a hybrid's on the slab, corrected to the named method on a cluster that is cut from it, and so isn't independent of that hybrid's."], "members": [{"member": "at two bonded surface atoms (Ge–I and Sn–H)", "r²SCAN+rVV10": 1.93, "CCSD(T) on a cluster": 2.01, "HSE06-D3(BJ)": 2.08, "rev-vdW-DF2": 1.5, "RPBE": 1.01, "ωB97M-V on a cluster": 2.12}, {"member": "at two top atoms that face each other across a trough (Ge–I and Sn–H)", "r²SCAN+rVV10": 2.32, "HSE06-D3(BJ)": 2.52, "rev-vdW-DF2": 1.84, "RPBE": 1.38, "ωB97M-V on a cluster": 2.83}], "agreement": {"margin": 0.03, "all methods but CCSD(T) on a cluster and RPBE and ωB97M-V on a cluster": {"on_each_member's_sign": {"agree": 2, "disagree": 0}, "on_each_pair's_order": {"agree": 1, "disagree": 0}}, "all methods": {"on_each_member's_sign": {"agree": 2, "disagree": 0}, "on_each_pair's_order": {"agree": 1, "disagree": 0}}, "HSE06-D3(BJ) against r²SCAN+rVV10": {"on_each_member's_sign": {"agree": 2, "disagree": 0}, "on_each_pair's_order": {"agree": 1, "disagree": 0}, "mean_difference": 0.175, "mean_absolute_difference_as_percent_of_the_mean_size": 8.2, "mean_absolute_difference_in_changes_between_members_as_percent_of_their_mean_size": 12.8}, "rev-vdW-DF2 against r²SCAN+rVV10": {"on_each_member's_sign": {"agree": 2, "disagree": 0}, "on_each_pair's_order": {"agree": 1, "disagree": 0}, "mean_difference": -0.455, "mean_absolute_difference_as_percent_of_the_mean_size": 21.4, "mean_absolute_difference_in_changes_between_members_as_percent_of_their_mean_size": 12.8}, "RPBE against r²SCAN+rVV10": {"on_each_member's_sign": {"agree": 2, "disagree": 0}, "on_each_pair's_order": {"agree": 1, "disagree": 0}, "mean_difference": -0.93, "mean_absolute_difference_as_percent_of_the_mean_size": 43.8, "mean_absolute_difference_in_changes_between_members_as_percent_of_their_mean_size": 5.1}, "ωB97M-V on a cluster against r²SCAN+rVV10": {"on_each_member's_sign": {"agree": 2, "disagree": 0}, "on_each_pair's_order": {"agree": 1, "disagree": 0}, "mean_difference": 0.35, "mean_absolute_difference_as_percent_of_the_mean_size": 16.5, "mean_absolute_difference_in_changes_between_members_as_percent_of_their_mean_size": 82.1}}}]}